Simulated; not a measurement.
{"formula": "Mg4PdIn2", "space_group": "Cmmm", "property": "relaxed structure and formation energy", "method": {"name": "r²SCAN", "program": "dft", "known_error": "On alloys and other crystals with few anions or none in our tests, it missed measured formation enthalpies by 0.05 eV per atom and volumes by 1.5% on average. Its competing phases and elements may have used any of our builds. Put on one zero, their energies agreed within 0.13 meV per atom in nine of ten, but about one magnetic run in fifty ended in another state."}, "notes": ["A learned potential took the relaxation's first steps, and DFT finished it. No distortion of lower symmetry was looked for, except any that an order of spins or orbitals brings, so the crystal may be unstable against one.", "The hull is built from a list of measured and predicted phases of these elements, in the same method. Most of those were relaxed by a learned potential and then loosely by DFT, which in a few left the potential's cell as it was.", "In our tests the cohesive energies of 22 transition metals missed by 0.4 eV per atom on average, and a compound carries its elements' errors in proportion.", "The states at the Fermi level are averaged over about 0.1 eV.", "A label such as Mg1 counts that element's sites, in the structure's order.", "The formation energy is relative to hcp Mg, fcc Pd (ferromagnetic in r²SCAN, unlike the real metal; the moments lower that metal by about 10 meV per Pd atom) and tetragonal In.", "Our list of phases has no other structure of this formula, so none was compared."], "values": {"formation_energy_eV_per_atom": -0.249, "energy_above_hull_meV_per_atom": 77, "cohesive_energy_eV_per_atom": 2.5, "band_gap_eV": 0.0, "states_at_fermi_level_per_eV_per_atom": 0.28, "unenhanced_sommerfeld_coefficient_mJ_per_K2_per_mol_of_atoms": 0.66, "density_g_per_cm3": 4.83, "volume_Å3_per_atom": 21.27, "magnetic_order": "none", "dimensions_of_bonding": 3, "is_polar": false, "nearest_neighbours_Å": {"Mg–In": 2.83, "Mg–Pd": 2.86}, "neighbours": {"Mg1": "2 Pd at 2.86 Å, 6 Mg (4 at 3.00 and 2 at 3.71 Å) and 4 In at 3.20 Å", "Mg2": "4 In (2 at 2.83 and 2 at 3.02 Å), 2 Pd at 2.86 Å and 4 Mg at 3.00 Å", "Pd": "8 Mg at 2.86 Å and 4 In at 3.23 Å [distorted cuboctahedron]", "In": "8 Mg (2 at 2.83, 2 at 3.02 and 4 at 3.20 Å), 1 In at 2.89 Å and 2 Pd at 3.23 Å"}, "lowest_mixture_of_other_formulas": [{"formula": "Mg6PdIn2", "space_group": "P-62m", "share_of_atoms": 0.551, "formation_energy_eV_per_atom": -0.283, "structure_is_from": "OQMD"}, {"formula": "Mg5Pd2In4", "space_group": "Pbam", "share_of_atoms": 0.449, "formation_energy_eV_per_atom": -0.38, "structure_is_from": "Alexandria"}], "energy_above_that_mixture_meV_per_atom": 77}, "structure": {"cell": {"a": 7.424, "b": 8.7, "c": 4.611}, "sites": [["Mg", "4e", 0.25, 0.25, 0], ["Mg", "4j", 0, 0.195, 0.5], ["Pd", "2a", 0, 0, 0], ["In", "4h", 0.3053, 0, 0.5]], "relaxed_in": "r²SCAN", "before_relaxation": {"source": "a calculated one from the Alexandria database", "space_group": "Cmmm", "cell": {"a": 7.842, "b": 8.605, "c": 4.549}, "sites": [["Mg", "4e", 0.25, 0.25, 0], ["Mg", "4j", 0, 0.193, 0.5], ["Pd", "2a", 0, 0, 0], ["In", "4h", 0.306, 0, 0.5]]}}, "notes_on_the_results": {"notes": ["No moments survive from a start with parallel spins."]}, "run_times": {"relaxation_and_ground_state": ["The learned potential PET-MAD, first guess at the structure, which DFT may not use (7 atoms): 17 s on 4 vCPUs (Intel Xeon).", "r²SCAN single point, 4 runs (7 atoms): from 11 s (200 k-points, light settings) to 25 s (588 k-points) on 4 vCPUs (Intel Xeon), summing to 67 s.", "r²SCAN relaxation, 2 runs (7 atoms): 6 s (250 k-points, 7 steps) and 7 s (588 k-points, 4 steps) on 16 vCPUs (AMD EPYC).", "r²SCAN single point with band energies (7 atoms, 288 k-points, bands at 240 k-points): 6 s on 16 vCPUs (AMD EPYC).", "Together these used 11 vCPU-minutes."]}}